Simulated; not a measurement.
{"formula": "CePd2Zn3", "space_group": "P6/mmm", "property": "a calculation that gave no result", "of": {"calculation": "magnetocrystalline anisotropy", "settings": {"functional": "r2SCAN", "self-consistent": false}}, "method": {"name": "magnetocrystalline anisotropy, for the crystal as relaxed in r²SCAN", "program": "dft"}, "notes": ["The remaining notes are on the crystal's structure and ground state.", "r²SCAN leaves the 4f electron of trivalent Ce at the Fermi level, which can make an insulator a metal. A partly filled 4f shell has several states in r²SCAN, and a calculation can end in one that is up to 0.1 eV per atom above the lowest.", "r²SCAN can give a metal moments that are too large, or that the real one lacks, and can choose the wrong order."], "caution": "The crystal's structure or ground state is in some doubt; see the notes after the results.", "structure": {"cell": {"a": 5.348, "c": 4.291}, "sites": [["Ce", "1a", 0, 0, 0], ["Pd", "2c", "1/3", "2/3", 0], ["Zn", "3g", 0.5, 0, 0.5]], "relaxed_in": "r²SCAN", "starting_structure": "a calculated one from the Materials Project"}, "ground_state": {"method": "r²SCAN", "program": "dft", "energy_above_hull_meV_per_atom": 0, "magnetic_order": "ferromagnetic", "kind_of_order_is_decided_in_this_method": false}, "notes_on_the_results": {"notes": ["The anisotropy is not settled, since the spins' response to spin–orbit coupling could not be solved.", "The remaining notes are on the crystal's structure and ground state.", "The magnetic order is undecided, since the lowest states are too close to rank with confidence."]}, "run_times": {"this_calculation": ["r²SCAN single point with force-theorem magnetic anisotropy, stopped by an error (12 atoms, 216 k-points, spin-polarised): 94 s on 16 vCPUs (AMD EPYC)."]}}